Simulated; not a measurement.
{"formula": "Ti4TaIn3", "space_group": "I4/mmm", "property": "orbital make-up of the electronic states", "method": {"name": "r²SCAN, with Löwdin's projections of the states", "program": "our DFT code", "known_error": "In our tests on 61 crystals, our DFT code and VASP agreed within 0.05 eV on a centre and 1 point on a share nine times in ten, but another choice of orbitals often changes a share by 10 to 60% of itself, and typically moves a centre by 0.1 eV, or by 0.3 for an early metal's d and 0.7 for a metal's p."}, "notes": ["Our DFT code projects the states on free atoms' orbitals, made orthogonal by Löwdin's method, and our own script averages over energy, so counts and shares are approximate.", "A shell's centre is the mean energy of the middle 80% of its filled states, over all its element's atoms, and its marks are the means around their 10% and 90% points. Its count includes its share of the bonds, so a formally empty shell has one too.", "Energies are from the Fermi level, and states are counted down to −17 eV. A shell may have gaps between its marks, so its centre is a mean and needn't be a level. Weight in a distant band can pull a mark far out, and the centre too.", "Densities of states are of both spins, and are converged to about 5%, except beside narrow peaks and in dips. Those at the Fermi level are averaged over about 0.1 eV, so beside a steep edge they take in its tail.", "The rest of the states lies in shells that aren't named, such as most elements' outer s, or in no orbital, as between the atoms. Most metals' empty p shells aren't projected on, so their neighbours' counts and shares take in part of that weight.", "These states are calculated without spin–orbit coupling, which would split In 5p and Ta 5d."], "structure": {"cell": {"a": 4.613, "c": 13.836}, "sites": [["Ti", "8g", 0, 0.5, 0.1196], ["Ta", "2a", 0, 0, 0], ["In", "2b", 0, 0, 0.5], ["In", "4e", 0, 0, 0.2435]], "relaxed_in": "r²SCAN", "starting_structure": "a calculated one from the Alexandria database"}, "values": {"filled_shells": {"Ti 3d": {"electrons_per_atom": 2.9, "centre_eV": -1.33, "lower_mark_eV": -3.8, "upper_mark_eV": -0.2}, "Ta 5d": {"electrons_per_atom": 4.2, "centre_eV": -1.38, "lower_mark_eV": -3.5, "upper_mark_eV": -0.5}, "In 5s": {"electrons_per_atom": 1.1, "centre_eV": -6.31, "lower_mark_eV": -8.3, "upper_mark_eV": -3.4}, "In 5p": {"electrons_per_atom": 2.5, "centre_eV": -2.8, "lower_mark_eV": -6.2, "upper_mark_eV": -0.9}}, "states_at_the_fermi_level_per_eV_per_atom": 0.42, "mean_states_per_eV_per_atom_in_ranges_from_the_fermi_level": {"−1.5 to 0 eV": 1.02, "−0.3 to 0 eV": 0.84, "0 to 0.3 eV": 0.27, "0 to 1.5 eV": 1.14}, "shares_at_the_fermi_level_percent": {"Ti 3d": 82, "Ta 5d": 6, "In 5p": 6, "the rest": 5}, "states_at_the_fermi_level_per_eV_per_atom_of_its_element": {"Ti 3d": 0.69, "Ta 5d": 0.22, "In 5s": 0.003, "In 5p": 0.071}}, "ground_state": {"method": "r²SCAN", "program": "our DFT code", "energy_above_hull_meV_per_atom": 17, "magnetic_order": "none"}, "notes_on_the_results": {"notes": ["Within 1.5 eV of the Fermi level the density of states, per eV and atom and averaged over about 0.1 eV, is highest (1.64) at +0.70 eV. Within 1.5 eV of the Fermi level it is lowest (0.24) at +0.15 eV."]}, "run_times": {"this_property": ["Our DFT code, r²SCAN single point with density of states (8 atoms, 8×8×8 k-mesh, 15×15×15 k-mesh for the density of states): 19 s on 16 vCPUs (AMD EPYC)."]}}